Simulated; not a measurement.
{"formula": "ScNbRh6", "space_group": "P-6m2", "property": "orbital make-up of the electronic states", "method": {"name": "r²SCAN, with Löwdin's projections of the states", "program": "our DFT code", "known_error": "In our tests on 61 crystals, our DFT code and VASP agreed within 0.05 eV on a centre and 1 point on a share nine times in ten, but another choice of orbitals often changes a share by 10 to 60% of itself, and typically moves a centre by 0.1 eV, or by 0.3 for an early metal's d and 0.7 for a metal's p."}, "notes": ["Our DFT code projects the states on free atoms' orbitals, made orthogonal by Löwdin's method, and our own script averages over energy, so counts and shares are approximate.", "A shell's centre is the mean energy of the middle 80% of its filled states, over all its element's atoms, and its marks are the means around their 10% and 90% points. Its count includes its share of the bonds, so a formally empty shell has one too.", "Energies are from the Fermi level, and states are counted down to −12 eV, or −17 for Sc 3d and Nb 4d. A shell may have gaps between its marks, so its centre is a mean and needn't be a level. Weight in a distant band can pull a mark far out, and the centre too.", "Densities of states are of both spins, and are converged to about 5%, except beside narrow peaks and in dips. Those at the Fermi level are averaged over about 0.1 eV, so beside a steep edge they take in its tail.", "The rest of the states lies in shells that aren't named, such as most elements' outer s, or in no orbital, as between the atoms. Most metals' empty p shells aren't projected on, so their neighbours' counts and shares take in part of that weight.", "The d shell of Sc is wide enough to take in part of the neighbours' states, so its weight in the filled states and at the Fermi level can be too high."], "structure": {"cell": {"a": 5.546, "c": 4.401}, "sites": [["Sc", "1a", 0, 0, 0], ["Nb", "1d", "1/3", "2/3", 0.5], ["Rh", "3j", 0.5014, 0.4986, 0], ["Rh", "3k", 0.83, 0.17, 0.5]], "relaxed_in": "r²SCAN", "starting_structure": "a calculated one from the Alexandria database"}, "values": {"filled_shells": {"Sc 3d": {"electrons_per_atom": 1.8, "centre_eV": -2.64, "lower_mark_eV": -4.9, "upper_mark_eV": -0.7}, "Nb 4d": {"electrons_per_atom": 4.0, "centre_eV": -3.04, "lower_mark_eV": -5.2, "upper_mark_eV": -0.8}, "Rh 4d": {"electrons_per_atom": 8.2, "centre_eV": -2.84, "lower_mark_eV": -4.9, "upper_mark_eV": -0.9}}, "states_at_the_fermi_level_per_eV_per_atom": 0.65, "mean_states_per_eV_per_atom_in_ranges_from_the_fermi_level": {"−1.5 to 0 eV": 1.1, "−0.3 to 0 eV": 0.59, "0 to 0.3 eV": 0.9, "0 to 1.5 eV": 0.65}, "shares_at_the_fermi_level_percent": {"Rh 4d": 70, "Nb 4d": 10, "Sc 3d": 7, "the rest": 13}, "states_at_the_fermi_level_per_eV_per_atom_of_its_element": {"Sc 3d": 0.37, "Nb 4d": 0.5, "Rh 4d": 0.61}}, "ground_state": {"method": "r²SCAN", "program": "our DFT code", "energy_above_hull_meV_per_atom": 30, "magnetic_order": "none"}, "notes_on_the_results": {"notes": ["Within 1.5 eV of the Fermi level the density of states, per eV and atom and averaged over about 0.1 eV, is highest (1.56) at −0.85 eV. Within 1.5 eV of the Fermi level it is lowest (0.090) at +1.00 eV.", "The remaining notes are on the crystal's structure and ground state.", "The crystal lies 30 meV per atom above another structure of this formula, one built by analogy with a form of ScRh₆Ir, in space group Fm-3m."]}, "run_times": {"this_property": ["Our DFT code, r²SCAN single point with density of states (8 atoms, 8×8×8 k-mesh, 2,940-point k-mesh for the density of states): 1.8 min on 4 vCPUs (Intel Xeon)."]}}